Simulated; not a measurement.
{"material": "amorphous SiO₂/largely crystalline HfO₂ with an oxide layer of 75% Li and 25% Sr", "family": "dipole layers between amorphous silica and largely crystalline hafnia", "design": {"dopant": "Sr", "codopant": "Li", "share": 75}, "added_cations_1e14_per_cm2": {"Li": 5.44, "Sr": 1.81}, "method": "Learned potentials made this structure. NEP89 quenched the two films, and PET-MAD relaxed them, and then, with every mass set to 25 u, melted the middle of the stack at 5000 K, held it at 3200 K for 4.5 ps, cooled it to 1400 K in 9 ps and then to 100 K, and relaxed it. r²SCAN at 500 eV (PAW, Γ point, dipole correction) then relaxed it for up to 12 steps, towards 0.12 eV/Å. Atoms tagged 0 stayed where the potentials put them, and those tagged 2 moved as one body. The undoped stacks' and crystalline oxides' values were calculated beforehand in the DFT code, with the same PAW files. A threshold shift is the vacuum step of a blank, which is the same stack with a layer of HfO₂, less this stack's.", "check_against_measurements": "This method missed its check: for six elements, differences between mean shifts were 0.32 V off, where 0.25 was allowed and predicting no change gives 0.44. That supports a large change's direction, and not its size. The other quantities are unchecked. No measured shift was compared for Li. Measured with Sr alone, in other stacks: the most negative of five caps of unknown dose (Kirsch et al., Applied Physics Letters, 2008), whose shifts were 0.25 to 0.6 V in size (Sivasubramani et al., VLSI Symposium 2007).", "limits": "There is no silicon channel, gate metal or fixed charge, and the layer was put at the interface by hand. The potentials have no explicit long-range electrostatics. PET-MAD's energies favour large dipoles more than r²SCAN's do, so it probably exaggerates differences between layers. The slab's free faces can set its gap. The melt's height is fixed by an assumed volume for each oxide, which the added thickness mostly repeats.", "note": "This is one small glass. Its step scatters from glass to glass by 0.6 to 1.2 V, depending on the layer, so only the mean of many is a prediction. A state's shares are as the DFT code divides it among the atoms, and another division would give other shares.", "zero_of_the_shifts": "The blank only adds HfO₂ to HfO₂, which should shift nothing, yet its vacuum step lies 0.26 ± 0.05 V from that of the stack with no layer, for an unknown cause. So the zero of these shifts is unsure by about that much, and those from the blank were mostly more negative than the measured ones.", "threshold_shift_of_all_cells_V": {"mean": -1.035, "standard_error": 0.076, "cells": 128, "mean_from_the_stack_with_no_layer": -0.77}, "r2SCAN": {"vacuum_step_hafnia_less_silica_eV": -0.59, "slab_gap_eV": 4.057, "highest_filled_state_shares": {"O": 0.95, "Si": 0.0, "Hf": 0.05, "Li": 0.0, "Sr": 0.0}, "lowest_empty_state_shares": {"O": 0.47, "Si": 0.0, "Hf": 0.52, "Li": 0.0, "Sr": 0.0}, "threshold_shift_V": -1.003, "largest_force_left_eV_per_angstrom": 0.114, "dopants": {"Li": {"effective_coordination_number": 2.8, "oxygen_bond_angstrom": 1.951, "share_of_its_oxygens_on_Si": 0.56, "share_of_its_oxygens_on_Hf": 0.75}, "Sr": {"effective_coordination_number": 5.61, "oxygen_bond_angstrom": 2.551, "share_of_its_oxygens_on_Si": 0.58, "share_of_its_oxygens_on_Hf": 0.58}}, "Si_O_Si_bridges": 39, "oxygens_on_one_Si": 18, "O_O_bonds": 0}, "structure_from_the_learned_potentials": {"cell_angstrom": [10.5, 10.5, 28.0], "elements": "O O O Si O Si O Si O O O Si Si O Si O Si O O Si O O O Si Si O O O Si Si O Si O Si O Si O Si O Si O O Si O Si O O O O Si O O O O O O O O O O Si O Si O Si O O O O O Si O O O O O Hf O Hf Hf Hf Hf O O O O Hf O O Hf O O Hf O O Hf O O Hf O O O Hf O O O O Hf O Hf Hf O O O Hf O Hf O Hf O Hf O O Hf O O O O O O O O O O Hf Hf O Hf O Hf O O Hf O O O Li Li O Sr Li O Li O Li Sr Li", "tags": "0001011001011100000101101101110001101010100110110100101011000011010100011111211122112121222222122211211121212212221112121112222121121121221221121111111111111", "positions_angstrom": [[5.747, 2.725, 7.818], [1.735, 3.892, 5.85], [0.318, 4.396, 7.996], [6.032, 3.336, 9.317], [6.294, 5.914, 7.678], [3.387, 4.273, 10.525], [3.278, 2.761, 11.15], [0.259, 4.372, 6.369], [9.318, 0.576, 5.588], [3.272, 5.464, 11.594], [5.131, 6.697, 5.582], [1.411, 7.389, 14.881], [0.658, 5.062, 9.448], [3.729, 1.078, 13.126], [8.843, 1.992, 6.248], [10.344, 5.91, 5.965], [7.461, 5.685, 8.78], [9.013, 8.357, 6.228], [1.593, 8.544, 7.952], [0.167, 10.462, 11.326], [6.5, 4.325, 5.627], [3.993, 4.143, 14.504], [1.643, 0.614, 11.707], [5.953, 2.95, 6.229], [1.488, 8.186, 9.522], [5.71, 7.402, 12.162], [3.918, 0.04, 8.815], [0.891, 6.704, 9.594], [6.432, 7.638, 13.674], [4.231, 8.944, 9.159], [9.634, 3.344, 5.758], [9.035, 6.769, 6.43], [1.346, 0.962, 8.62], [2.584, 1.838, 12.268], [7.905, 8.571, 11.362], [6.416, 5.857, 6.049], [0.509, 9.06, 10.501], [2.049, 9.017, 6.469], [6.28, 2.495, 10.71], [10.226, 0.905, 8.651], [7.094, 6.491, 10.114], [4.352, 7.884, 7.921], [3.193, 3.701, 6.578], [2.137, 4.409, 9.576], [6.597, 7.877, 10.841], [0.735, 9.336, 5.612], [2.998, 8.423, 10.108], [5.63, 8.828, 9.941], [9.304, 1.963, 7.817], [6.498, 3.133, 12.248], [8.743, 6.346, 8.002], [9.842, 10.011, 7.924], [8.13, 3.121, 12.454], [4.4, 3.028, 5.664], [6.598, 9.218, 13.956], [3.531, 5.275, 7.059], [4.77, 4.3, 9.649], [5.768, 4.55, 12.385], [7.236, 1.981, 5.913], [2.794, 10.474, 6.577], [9.833, 9.723, 6.324], [7.792, 6.409, 5.474], [1.251, 2.416, 14.797], [1.73, 2.813, 13.262], [3.943, 6.858, 6.685], [9.889, 0.967, 10.246], [7.516, 4.09, 9.097], [1.652, 8.845, 14.244], [2.828, 7.73, 5.871], [3.059, 2.506, 7.7], [2.815, 0.906, 7.929], [9.823, 10.176, 12.62], [10.421, 6.785, 14.523], [10.249, 1.865, 14.599], [1.903, 5.027, 18.07], [5.318, 6.856, 14.522], [0.699, 5.421, 22.095], [5.097, 1.064, 16.271], [4.27, 1.843, 18.114], [6.622, 9.991, 15.91], [2.45, 8.085, 20.99], [7.698, 5.422, 22.095], [3.138, 0.081, 18.019], [3.945, 3.279, 16.785], [7.699, 6.674, 20.512], [7.722, 1.062, 15.404], [9.448, 8.085, 20.993], [8.171, 8.45, 16.086], [7.696, 3.95, 20.708], [5.945, 2.834, 20.997], [0.697, 9.2, 20.708], [9.447, 4.274, 22.522], [7.7, 0.169, 22.101], [7.696, 1.423, 20.52], [5.913, 8.001, 18.911], [0.698, 0.168, 22.102], [5.953, 9.522, 22.523], [2.448, 4.272, 22.525], [8.37, 2.59, 14.443], [7.466, 6.403, 17.2], [7.701, 9.203, 20.704], [4.812, 8.998, 16.412], [1.367, 0.554, 18.716], [6.118, 2.315, 13.636], [5.943, 1.466, 22.474], [4.231, 6.205, 17.183], [2.446, 6.714, 22.463], [0.513, 3.537, 17.798], [5.948, 6.717, 22.465], [4.197, 5.421, 22.093], [4.352, 2.178, 14.801], [4.195, 3.948, 20.705], [9.446, 9.52, 22.526], [9.45, 1.464, 22.474], [8.672, 6.314, 15.594], [9.444, 3.066, 18.896], [3.027, 5.024, 16.261], [2.445, 1.462, 22.476], [4.333, 5.662, 13.257], [5.945, 4.276, 22.519], [0.771, 6.762, 18.292], [5.964, 2.543, 18.841], [8.273, 4.27, 15.452], [2.446, 2.831, 21.0], [0.698, 6.673, 20.51], [4.198, 6.674, 20.51], [2.45, 9.519, 22.521], [0.396, 1.418, 17.384], [9.45, 6.715, 22.467], [7.205, 10.086, 17.825], [9.976, 5.418, 17.371], [0.698, 1.421, 20.518], [2.283, 2.43, 18.846], [2.419, 1.409, 15.316], [9.446, 2.834, 20.999], [4.198, 7.971, 17.948], [4.195, 1.422, 20.518], [5.951, 8.085, 20.991], [9.665, 8.028, 18.814], [4.2, 0.169, 22.101], [4.203, 9.201, 20.707], [2.337, 8.058, 18.886], [7.781, 8.18, 18.087], [0.698, 3.948, 20.708], [1.225, 3.714, 15.807], [7.832, 6.8, 13.785], [2.758, 9.791, 13.094], [9.054, 3.281, 10.778], [10.075, 4.785, 10.568], [9.634, 6.937, 11.949], [0.094, 10.16, 14.307], [2.575, 6.258, 14.509], [3.292, 10.22, 16.109], [1.498, 7.396, 16.525], [7.985, 9.827, 12.682], [7.52, 4.343, 18.18], [7.479, 1.149, 18.723]]}, "structure_after_r2SCAN": {"cell_angstrom": [10.5, 10.5, 28.0], "elements": "O O O Si O Si O Si O O O Si Si O Si O Si O O Si O O O Si Si O O O Si Si O Si O Si O Si O Si O Si O O Si O Si O O O O Si O O O O O O O O O O Si O Si O Si O O O O O Si O O O O O Hf O Hf Hf Hf Hf O O O O Hf O O Hf O O Hf O O Hf O O Hf O O O Hf O O O O Hf O Hf Hf O O O Hf O Hf O Hf O Hf O O Hf O O O O O O O O O O Hf Hf O Hf O Hf O O Hf O O O Li Li O Sr Li O Li O Li Sr Li", "tags": "0001011001011100000101101101110001101010100110110100101011000011010100011111211122112121222222122211211121212212221112121112222121121121221221121111111111111", "positions_angstrom": [[5.747, 2.725, 7.818], [1.735, 3.892, 5.85], [0.318, 4.396, 7.996], [6.08, 3.28, 9.321], [6.294, 5.914, 7.678], [3.447, 4.201, 10.511], [3.26, 2.662, 11.024], [0.259, 4.372, 6.369], [9.318, 0.576, 5.588], [3.415, 5.31, 11.658], [5.131, 6.697, 5.582], [1.614, 6.933, 14.818], [0.73, 5.046, 9.432], [3.98, 0.932, 12.918], [8.843, 1.992, 6.248], [10.344, 5.91, 5.965], [7.461, 5.685, 8.78], [9.013, 8.357, 6.228], [1.593, 8.544, 7.952], [0.235, 10.432, 11.332], [6.5, 4.325, 5.627], [4.347, 3.802, 14.491], [1.718, 0.541, 11.691], [5.953, 2.95, 6.229], [1.528, 8.175, 9.516], [5.789, 7.426, 12.071], [3.918, 0.04, 8.815], [0.906, 6.696, 9.583], [6.56, 7.519, 13.539], [4.254, 8.951, 9.152], [9.634, 3.344, 5.758], [9.035, 6.769, 6.43], [1.346, 0.962, 8.62], [2.757, 1.706, 12.207], [7.997, 8.626, 11.221], [6.416, 5.857, 6.049], [0.538, 9.038, 10.482], [2.049, 9.017, 6.469], [6.384, 2.338, 10.623], [10.226, 0.905, 8.651], [7.135, 6.507, 10.096], [4.352, 7.884, 7.921], [3.193, 3.701, 6.578], [2.227, 4.479, 9.528], [6.663, 7.927, 10.769], [0.735, 9.336, 5.612], [3.034, 8.392, 10.095], [5.68, 8.86, 9.875], [9.304, 1.963, 7.817], [6.737, 2.898, 12.169], [8.743, 6.346, 8.002], [9.842, 10.011, 7.924], [8.374, 2.846, 12.298], [4.4, 3.028, 5.664], [6.829, 9.06, 13.912], [3.531, 5.275, 7.059], [4.84, 4.245, 9.671], [6.022, 4.322, 12.356], [7.236, 1.981, 5.913], [2.794, 10.474, 6.577], [9.833, 9.723, 6.324], [7.792, 6.409, 5.474], [1.597, 2.017, 14.815], [2.005, 2.627, 13.331], [3.943, 6.858, 6.685], [9.932, 0.947, 10.258], [7.516, 4.09, 9.097], [1.883, 8.448, 14.334], [2.828, 7.73, 5.871], [3.059, 2.506, 7.7], [2.815, 0.906, 7.929], [9.914, 10.113, 12.642], [10.645, 6.427, 14.237], [10.596, 1.476, 14.612], [2.432, 4.449, 18.111], [5.542, 6.647, 14.411], [1.192, 4.707, 22.031], [5.444, 0.627, 16.121], [4.773, 1.353, 18.024], [7.082, 9.707, 15.894], [2.943, 7.371, 20.926], [8.19, 4.707, 22.031], [3.814, -0.559, 17.972], [4.381, 2.837, 16.734], [8.192, 5.96, 20.447], [8.043, 0.882, 15.376], [9.941, 7.37, 20.929], [8.548, 8.099, 15.897], [8.189, 3.236, 20.643], [6.438, 2.12, 20.933], [1.19, 8.486, 20.643], [9.939, 3.559, 22.458], [8.192, -0.545, 22.037], [8.189, 0.709, 20.455], [6.442, 7.421, 18.817], [1.191, -0.546, 22.037], [6.446, 8.808, 22.458], [2.941, 3.557, 22.461], [8.758, 2.276, 14.27], [8.126, 5.954, 17.047], [8.194, 8.488, 20.64], [5.413, 8.573, 16.391], [1.984, -0.322, 18.741], [6.41, 1.999, 13.509], [6.436, 0.752, 22.409], [4.459, 5.984, 17.06], [2.939, 6.0, 22.399], [1.057, 2.81, 17.986], [6.441, 6.002, 22.401], [4.69, 4.707, 22.029], [4.702, 1.838, 14.706], [4.687, 3.234, 20.641], [9.939, 8.806, 22.461], [9.942, 0.75, 22.409], [8.878, 6.083, 15.201], [9.871, 2.168, 18.836], [3.383, 4.586, 16.305], [2.938, 0.747, 22.412], [4.544, 5.36, 13.282], [6.438, 3.562, 22.455], [1.157, 6.085, 18.299], [6.458, 2.008, 18.76], [8.706, 4.014, 15.122], [2.939, 2.117, 20.936], [1.19, 5.959, 20.446], [4.691, 5.96, 20.446], [2.943, 8.805, 22.456], [0.987, 0.527, 17.451], [9.943, 6.0, 22.403], [7.759, 9.679, 17.77], [10.449, 4.551, 17.93], [1.191, 0.707, 20.454], [2.815, 1.744, 18.818], [2.789, 0.957, 15.162], [9.939, 2.119, 20.935], [4.675, 7.702, 17.956], [4.688, 0.708, 20.454], [6.444, 7.371, 20.927], [10.086, 7.423, 18.771], [4.693, -0.546, 22.036], [4.695, 8.487, 20.642], [2.707, 7.631, 18.787], [8.268, 7.74, 17.96], [1.191, 3.234, 20.644], [1.601, 3.17, 15.97], [7.96, 6.656, 13.515], [2.866, 9.696, 13.32], [9.214, 3.17, 10.662], [10.165, 4.726, 10.559], [9.726, 6.919, 11.755], [0.211, 9.862, 14.404], [2.816, 5.835, 14.508], [3.91, 9.805, 16.051], [1.469, 6.694, 16.436], [8.055, 9.811, 12.597], [8.107, 3.921, 18.232], [8.286, 0.758, 18.613]]}, "run_times": ["melt and quench of 2 cells with the learned potential PET-MAD, 64 runs (157 atoms): 3,216 to 5,076 s each on 4 vCPUs (AMD EPYC).", "r²SCAN relaxation, 128 runs (157 atoms): 80 to 782 s each on 16 vCPUs (AMD EPYC, Intel Xeon).", "HSE06 single point, 4 runs (157 atoms): 375 to 654 s each on 16 vCPUs (AMD EPYC)."]}